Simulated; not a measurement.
{"formula": "MgSiP2", "space_group": "Pna2_1", "property": "point defect", "of": {"defect": "C on P's site", "site": ["P", "4a", 0.0524, 0.6072, 0.3593]}, "method": {"name": "HSE06 supercell at one k-point, with the atoms held where r²SCAN left them after a search in PBEsol, and corrected for its size", "program": "VASP 6.6.1, with our DFT code for the band gap and the permittivities, and pydefect 0.10.1 for the correction", "known_error": "Only two deep acceptors' levels were checked, which were 0.06 and 0.13 eV deeper than measured; it binds localised holes less deeply than our study in r²SCAN, by up to 2 eV in the widest gaps."}, "notes": ["Only the nearest neighbours are listed, so longer bonds may be left out.", "The remaining notes are on the crystal's structure and ground state.", "The gap in r²SCAN is typically 20 to 30% too narrow, by our tests."], "caution": "Some of these results are doubtful; see the notes after them.", "values": {"host_band_gap_eV": 2.54, "stable_charges": [1, 0, -1], "further_charges_may_be_stable": true, "transition_levels": [{"charges": "+1/0", "above_valence_band_eV": 0.02, "below_conduction_band_eV": 2.52}, {"charges": "0/-1", "above_valence_band_eV": 0.31, "below_conduction_band_eV": 2.23}]}, "structure": {"cell": {"a": 6.574, "b": 8.04, "c": 6.349}, "sites": [["Mg", "4a", 0.0881, 0.1205, 0], ["Si", "4a", 0.0694, 0.626, 0.0038], ["P", "4a", 0.0524, 0.6072, 0.3593], ["P", "4a", 0.1029, 0.1458, 0.3997]], "relaxed_in": "r²SCAN", "starting_structure": "a calculated one from the Alexandria database"}, "ground_state": {"method": "r²SCAN", "program": "our DFT code", "energy_above_hull_meV_per_atom": 0, "magnetic_order": "none"}, "notes_on_the_results": {"notes": ["Charges from +3 to −1 were calculated, in a supercell of 64 atoms whose images lie 12.2 Å apart. There, at one mean-value k-point, away from Γ, VASP relaxed 17 defect structures with PBEsol, and then, with r²SCAN, the best at each charge that the defect held. A relaxation stops, often at its first step in the second functional, once it is predicted to gain under 4 meV more in the first or 8 meV in the second, and that gain is counted. One that runs out of steps may have up to 50 meV left. The size correction (after Kumagai and Oba) uses a static permittivity of 9.7 to 10.4 by axis. Of two sites it is on the one that is lowest at a charge of −1, by 0.11 eV in PBEsol. Its other charges were started only there, and on another site its levels may differ.", "VASP then ran HSE06 on three of the defect's structures and on the perfect cell, with the atoms held. Those are the states that were stable in r²SCAN or might become so, and the hybrid hasn't tested any other charge. The valence-band top is the perfect cell's highest level, moved by r²SCAN's step from its k-point to the true top, and the gap of 2.5 eV is HSE06's by our DFT code.", "As the Fermi level rises through the gap, the defect's charge goes from +1 to 0, then −1. (+1/0) lies 0.02 eV above the valence-band top and 2.52 eV below the conduction-band bottom. (0/−1) lies 0.31 eV above the valence-band top and 2.23 eV below the conduction-band bottom.", "Counting from the valence-band top, the study from r²SCAN's energies, in the same gap, has (0/−1) at 0.35 eV. That study's energy at a charge of 0 isn't plain r²SCAN's, whose self-interaction tends to spread a carrier. The trapped hole's energy is taken from its orbital, as calculated in the same structure without that carrier.", "At a charge of −1, it has 2 Si at 1.84 Å and 2 Mg at 2.21 Å, where P had 2 Si at 2.24 to 2.27 Å and 2 Mg at 2.53 Å. At a charge of 0, with one unpaired electron and 56% of the atoms' spin on one C, it has 2 Si at 1.89 Å and 2 Mg at 2.31 to 2.40 Å, where P had 2 Si at 2.24 to 2.27 Å and 2 Mg at 2.53 Å. At a charge of +1, it has 2 Si at 1.90 to 1.95 Å, 1 P at 2.00 Å and 2 Mg at 2.29 to 2.37 Å, where P had 2 Si at 2.24 to 2.27 Å and 2 Mg at 2.53 Å, and lies 0.3 Å off the site, and one P atom has moved 1.5 Å towards the defect's site.", "With self-interaction taken out, the study in r²SCAN traps a hole 0.35 eV from the valence-band top, at a charge of 0. Methods can differ by half an eV or more on such a carrier, even on one structure.", "No starting structure put a second hole into the first one's distortion, so a state with two may lie lower than any here, which would deepen its level or add one.", "The level (+1/0) lies so near the valence-band top that the charge +1 may not be stable. HSE06 often makes so wide a gap too narrow, by a few tenths of an eV or, in the widest, by over 2 eV, so levels may lie further from one edge or both than is given, and one just inside the true gap may be missed.", "Another form of this crystal is 2 meV per atom lower, so this one may be unstable to a distortion that this supercell can't hold."]}, "run_times": {"this_property": ["Our DFT code, r²SCAN single point (16 atoms, 36 k-points): 12 s on 4 vCPUs (AMD EPYC).", "Our DFT code, HSE06 single point with band energies (16 atoms, 36 k-points, bands at 6 k-points): 2.0 min on 16 vCPUs (AMD EPYC).", "Our DFT code, r²SCAN single point with band energies (16 atoms, 64 k-points, bands at 4 k-points): 15 s on 4 vCPUs (AMD EPYC).", "Our DFT code, r²SCAN DFPT Γ-point phonons, permittivity and Born charges with their ground state (16 atoms, 48 k-points, 180-point k-mesh for the density and further k-points of its own for the field's response): 90 s on 16 vCPUs (AMD EPYC).", "pydefect, finite-size charge corrections, 23 runs: 2 to 3 s each on 4 vCPUs, summing to 47 s.", "Its runs, timed or not, include those on the perfect crystal, and the semilocal search for the defect's structures."]}}